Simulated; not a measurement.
{"formula": "TiSi2", "space_group": "Fddd", "property": "dilute substitutional solute", "of": {"solute": "Fe"}, "method": {"name": "r²SCAN supercell, relaxed in a fixed cell and corrected for its strain", "program": "dft", "known_error": "In pure non-magnetic metals, plain r²SCAN missed 22 measured heats of solution by 0.13 eV on average and up to 0.5, 32 changes of volume by 0.6 Å³ and up to 3.8, with transition metals' the worst, and 18 bindings with a vacancy by 0.07 eV and up to 0.2, and all three heats at saturation were 0.3 to 0.7 eV too high; no compound was checked."}, "notes": ["One atom of Fe took the place of one of Ti or Si in a supercell of 48 atoms that repeats every 9.5 Å, and the atoms were relaxed in the fixed cell. Each of two unlike sites was calculated.", "No site between the atoms was calculated. Each relaxation kept its starting symmetry, so a lower form with less would have been missed. Zero-point motion and the entropy of vibrations are left out.", "The remaining notes are on the crystal's structure and ground state.", "A real form can lie above another if it is made at high pressure or temperature. DFT can also misrank two forms, as r²SCAN puts rutile above anatase, and hcp Co above bcc."], "values": {"replaces": "Ti", "heat_of_solution_from_its_element_eV": 0.36, "chemical_potential_of_the_replaced_atom_for_that_heat_from_its_element_eV": -1.59, "heat_of_solution_at_saturation_eV": 1.21, "change_of_volume_Å3_per_solute_atom": -6.2, "solute_moment_μB": 2.2}, "structure": {"origin_choice": 2, "cell": {"a": 4.777, "b": 8.229, "c": 8.523}, "sites": [["Ti", "8a", 0.125, 0.125, 0.125], ["Si", "16f", 0.125, 0.4624, 0.125]], "relaxed_in": "r²SCAN", "starting_structure": "a measured one from the Crystallography Open Database"}, "ground_state": {"method": "r²SCAN", "program": "dft", "energy_above_hull_meV_per_atom": 23, "magnetic_order": "none"}, "notes_on_the_results": {"notes": ["Its heat of solution on Ti is 0.36 eV, counted from ferromagnetic bcc Fe (space group Im-3m). That is for the growth of the host that favours the solute most, with a chemical potential, counted from the element at 0 K, of −1.59 eV for Ti, in equilibrium with elemental Si. It would be 1.51 eV on Si, in the growth that favours each. At saturation the heat on Ti is 1.21 eV, with chemical potentials, counted from the elements at 0 K, of −0.85 eV for Fe and −1.59 eV for Ti, in equilibrium with solid FeSi₂ from the Materials Project. The higher that is, the less dissolves. r²SCAN puts the magnetic metal Fe too low in energy beside many of its compounds, so a heat that is counted from it may be some tenths of an eV too high, above all where the solute loses its moment.", "Relaxing moves the nearest atoms: 10 Si by 0.01 Å inwards on average. By the cell's stress and the host's bulk modulus, each atom of Fe would shrink the crystal by 6.2 Å³, or 45% of a mean atom's volume. For the fixed cell's strain, 0.02 eV has been taken off its energy there. The Fe has a moment of 2.19 μB. A real solute's may fluctuate or be screened, which this calculation can't show, and its size and heat depend on it.", "The remaining notes are on the crystal's structure and ground state.", "The crystal lies 23 meV per atom above another structure of this formula, one from the Materials Project in space group Cmcm."]}, "run_times": {"this_property": ["Choice of a supercell: 3 s on 16 vCPUs (Intel Xeon).", "r²SCAN single point, 3 runs (6 atoms, 12×12×12 k-mesh): 8 to 13 s each on 4 vCPUs, summing to 33 s.", "r²SCAN single point, 4 runs (48 atoms, spin-polarised): from 30 s (3×3×3 k-mesh) to 3.7 min (6×6×6 k-mesh) on 16 vCPUs, summing to 7.3 min.", "r²SCAN relaxation in a fixed cell, 6 runs (48 atoms, 3×3×3 k-mesh): from 20 s (5 steps) to 70 s (spin-polarised, 6 steps) on 16 vCPUs (AMD EPYC), summing to 3.7 min.", "Together these used 3.0 vCPU-hours.", "Its runs, timed or not, include those on the perfect crystal, but not any shared ones behind its elements' energies and its competing phases."]}}